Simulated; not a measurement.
{"formula": "Na2ZnPd2O6", "space_group": "C2/m", "property": "orbital make-up of the electronic states", "method": {"name": "r²SCAN, with Löwdin's projections of the states", "program": "our DFT code", "known_error": "In our tests on 61 crystals, our DFT code and VASP agreed within 0.05 eV on a centre and 1 point on a share nine times in ten, but another choice of orbitals often changes a share by 10 to 60% of itself, and typically moves a centre by 0.1 eV, or by 0.3 for an early metal's d and 0.7 for a metal's p."}, "notes": ["Our DFT code projects the states on free atoms' orbitals, made orthogonal by Löwdin's method, and our own script averages over energy, so counts and shares are approximate.", "A shell's centre is the mean energy of the middle 80% of its filled states, over all its element's atoms, and its marks are the means around their 10% and 90% points. Its count includes its share of the bonds, so a formally empty shell has one too.", "What a shell has below the lowest energy that is counted, as in the 2s bands of N, O and F, is left out, so its count can be short.", "In our tests against measurement (in arXiv:1505.05245 and arXiv:2007.11150), r²SCAN put the d states of Zn and Cd 1.6 to 3.2 eV too high.", "Energies are from the valence-band top, and states are counted down to −12 eV, or −17 for Zn 3d. A shell may have gaps between its marks, so its centre is a mean and needn't be a level. Weight in a distant band can pull a mark far out, and the centre too.", "The shares of the highest filled and the lowest empty state are means over any states that are degenerate with them. Those within 0.3 eV can differ, since a flatter band nearby can outweigh that state.", "The rest of the states lies in shells that aren't named, such as most elements' outer s, or in no orbital, as between the atoms. Most metals' empty p shells aren't projected on, so their neighbours' counts and shares take in part of that weight.", "The remaining notes are on the crystal's structure and ground state.", "The gap of an oxide of Zn, Cd, In or tetravalent Sn in r²SCAN is often half the real one."], "values": {"filled_shells": {"Zn 3d": {"electrons_per_atom": 9.9, "centre_eV": -4.18, "lower_mark_eV": -5.4, "upper_mark_eV": -2.0}, "Pd 4d": {"electrons_per_atom": 7.9, "centre_eV": -3.65, "lower_mark_eV": -6.0, "upper_mark_eV": -0.7}, "O 2p": {"electrons_per_atom": 5.0, "centre_eV": -2.89, "lower_mark_eV": -5.7, "upper_mark_eV": -0.5}}, "shares_within_0.3_eV_of_the_valence_band_top_percent": {"O 2p": 70, "Zn 3d": 14, "Pd 4d": 14, "the rest": 2}, "shares_within_0.3_eV_of_the_conduction_band_bottom_percent": {"Pd 4d": 45, "O 2p": 44, "the rest": 11}, "shares_of_the_highest_filled_state_percent": {"O 2p": 71, "Pd 4d": 14, "Zn 3d": 12, "the rest": 2}, "shares_of_the_lowest_empty_state_percent": {"Pd 4d": 46, "O 2p": 40, "the rest": 13}}, "structure": {"cell": {"a": 5.224, "b": 9.189, "c": 5.647, "beta": 107.57}, "sites": [["Na", "4g", 0, 0.1625, 0], ["Zn", "2c", 0, 0, 0.5], ["Pd", "4h", 0, 0.3346, 0.5], ["O", "4i", 0.275, 0, 0.3059], ["O", "8j", 0.2349, 0.1763, 0.6963]], "relaxed_in": "r²SCAN", "starting_structure": "a calculated one from the Alexandria database"}, "ground_state": {"method": "r²SCAN", "program": "our DFT code", "energy_above_hull_meV_per_atom": 0, "magnetic_order": "none"}, "run_times": {"this_property": ["Our DFT code, r²SCAN single point with density of states (11 atoms, 180 k-points, 1,859-point k-mesh for the density of states): 17 s on 16 vCPUs (AMD EPYC)."]}}